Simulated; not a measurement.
{"formula": "K2AcScTe4", "space_group": "P2/m", "property": "electric field gradients and quadrupole couplings", "method": {"name": "r²SCAN+rVV10", "program": "dft", "known_error": "In our tests on 74 crystals, 83 quadrupole couplings of various elements lay typically 10% from the measured ones, and within 25% four times in five, though small ones can be far off."}, "notes": ["The gradients are for atoms at rest. Vzz is the tensor's principal value of largest size. A coupling is the size of eQVzz/h, for the isotope's tabulated quadrupole moment Q (Stone, IAEA, INDC(NDS)-0833, 2021). A site's number counts its element's sites in the structure's order.", "Spin–orbit coupling is left out, which can move the gradients at and beside Te. In our tests it moved some heavy elements' by next to nothing, and Bi's in Bi₂Se₃ by over half.", "We haven't compared a gradient at Ac with measurement, so the known error doesn't cover it.", "The remaining notes are on the crystal's structure and ground state.", "The gap in r²SCAN+rVV10 is typically 20 to 30% too narrow, by our tests.", "With spin–orbit coupling a gap in r²SCAN+rVV10 is usually too narrow, so it needn't be nearer the real one than the gap without."], "values": {"sites": {"K1": {"Vzz_1e21_V_per_m2": -1.0, "asymmetry": 0.45, "isotope": "39K", "quadrupole_coupling_size_MHz": 1.46, "highest_NQR_line_MHz": 0.756}, "K2": {"Vzz_1e21_V_per_m2": -0.64, "asymmetry": 0.3, "isotope": "39K", "quadrupole_coupling_size_MHz": 0.928, "highest_NQR_line_MHz": 0.471}, "Sc": {"Vzz_1e21_V_per_m2": 0.71, "asymmetry": 0.72, "Vzz_axis": "at 80° to its shortest bond (to Te)", "isotope": "45Sc", "quadrupole_coupling_size_MHz": 3.76, "highest_NQR_line_MHz": 0.763}, "Ac": {"Vzz_1e21_V_per_m2": -7.81, "asymmetry": 0.76}, "Te1": {"Vzz_1e21_V_per_m2": -13.0, "asymmetry": 0.42}, "Te2": {"Vzz_1e21_V_per_m2": 11.9, "asymmetry": 0.4}}}, "structure": {"cell": {"a": 7.932, "b": 4.551, "c": 8.522, "beta": 107.83}, "sites": [["K", "1a", 0, 0, 0], ["K", "1e", 0.5, 0.5, 0], ["Sc", "1f", 0, 0.5, 0.5], ["Ac", "1g", 0.5, 0, 0.5], ["Te", "2m", 0.2106, 0, 0.7055], ["Te", "2n", 0.2322, 0.5, 0.2806]], "relaxed_in": "r²SCAN+rVV10", "starting_structure": "a calculated one from the Alexandria database"}, "ground_state": {"method": "r²SCAN+rVV10", "program": "dft", "energy_above_hull_meV_per_atom": 48, "magnetic_order": "none"}, "run_times": {"this_property": ["r²SCAN+rVV10 single point with electric field gradients (8 atoms, 140 k-points): 51 s on 4 vCPUs (Intel Xeon)."]}}